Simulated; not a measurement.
{"material": "amorphous Ti₀.₆Zr₀.₄O₂ on 3C-SiC", "family": "amorphous insulators on silicon, germanium and other cubic channels", "design": {"channel": "3C-SiC", "host": "Ti", "guest": "Zr", "share": 0.4, "nitrogen": 0}, "what": "one periodic stack of amorphous Ti₀.₆Zr₀.₄O₂ and 3C-SiC(001), with two interfaces", "formula": "Ti16Zr11C60O74Si70", "method": "A stack is periodic, with two abrupt interfaces on 3C-SiC(001), and has no native oxide, interlayer, hydrogen or fixed charge. Both of the channel's faces end in Si. The insulator has just enough extra anions to take the electrons of the faces' cut bonds. The insulator was melted and quenched between the faces by the learned potential PET-MAD, with every mass set to 25 u, under restraints that keep the channel whole, its back bonds free of anions, the anions apart and the film unpolarised. Then r²SCAN relaxed it for up to about eight steps at one k-point, with the channel's inner planes held, and lined up the two sides by the potentials at their atoms. The insulator's edges are medians over 6 cells of the glass alone, which PET-MAD quenched and r²SCAN relaxed. They are from PBE0 with 1/ε∞ of exact exchange, in one snapshot of PET-MAD's zero-point and 300 K vibrations. The channel's edges are HSE06's at r²SCAN's lattice, with the valence edge raised as spin–orbit coupling raises r²SCAN's. The code is our DFT code, but for the channel's lattice and spin–orbit shift and the glass's ε∞, which are VASP's.", "check_against_measurements": {"summary": "This method failed its check, against internal photoemission from one group on 12 channels and photoemission from seven groups on silicon. Between channels, a change in the insulator's conduction edge over the channel's valence edge was 0.68 eV off (root mean square), where 0.5 was allowed and predicting no change gives 0.70. A change of insulator was 0.69 eV off for electrons, against 0.64, and 0.87 for holes, against 0.92. Without silica, both were about twice as far off as predicting no change. Against internal photoemission, the conduction edges of insulators other than silica lay 0.5 eV too low on silicon, on average, and 0.5 eV too high on germanium. Barriers for holes were 0.7 eV too high on average, and Al₂O₃'s and HfO₂'s on silicon 0.9 to 2.3 eV too high. Nine of the alloy channels weren't compared, SiGe among them. The channel's gap, which the barrier for electrons subtracts, is unchecked, as are the density, the permittivity and the bonds.", "properties": {}}, "caveats": ["The potential feels no long-range field, and it sets where the ions near the interface end up, and so the interface's dipole. Melting eight pairs again in r²SCAN moved their mean barriers by up to 0.7 eV, and the standard errors leave that out.", "A stack has a gap if r²SCAN gives it over 0.3 eV at its one k-point. The others are averaged in, and the mean is unsound if they are the majority.", "By our own rule, a cell is partly crystallised if its cations' strongest Bragg peak is over half a perfect crystal's. Glassy ones have 0.15 to 0.4 of it, and some lie between.", "The hybrid's gaps of these glasses can miss those of real films by about 2 eV either way. Silica's is 9.9 eV against a measured 8.9 (Afanas'ev and Stesmans, 2000)."], "this_stack": {"electron_barrier_ev": 1.138, "hole_barrier_ev": 1.609, "r2scan_gap_at_one_k_point_ev": 2.23}, "mean_of_all_stacks": {"electron_barrier_ev": 1.123, "hole_barrier_ev": 1.625, "percent_with_a_gap": 100.0}, "partly_crystallised": false, "strongest_bragg_peak_of_the_cations": 0.482, "mean_atom_of_the_channel_faces": {"bonds_to_insulator_anions": 2.15, "bonds_to_insulator_cations": 0.0, "bonds_along_the_face": 0.0, "share_with_under_four_bonds": 0.0}, "largest_force_left_ev_angstrom": 0.254, "quench_ps": 14.4, "structure_from_learned_potential": {"lattice_angstrom": [[8.708, 4.354, 0.0], [-4.354, 8.708, 0.0], [0.0, 0.0, 28.201]], "sites_fractional": [["Si", 0.9652, 0.0024, 0.4702], ["Si", 0.3292, 0.0995, 0.4682], ["Si", 0.193, 0.3978, 0.4615], ["Si", 0.478, 0.4927, 0.4588], ["Si", 0.4065, 0.7995, 0.458], ["Si", 0.6892, 0.8943, 0.4556], ["Si", 0.612, 0.2034, 0.4598], ["Si", 0.9011, 0.3008, 0.4626], ["Si", 0.7644, 0.5967, 0.4676], ["Si", 0.1236, 0.7016, 0.4632], ["C", 0.2511, 0.2422, 0.4277], ["C", 0.356, 0.9535, 0.4243], ["C", 0.4459, 0.6473, 0.4214], ["C", 0.5483, 0.349, 0.423], ["C", 0.6498, 0.0508, 0.4217], ["C", 0.7453, 0.742, 0.4232], ["C", 0.8447, 0.4554, 0.4283], ["C", 0.9468, 0.1481, 0.4257], ["C", 0.0488, 0.8546, 0.4304], ["C", 0.1511, 0.5502, 0.4232], ["Si", 0.1004, 0.1957, 0.3876], ["Si", 0.1989, 0.904, 0.3878], ["Si", 0.297, 0.5989, 0.3839], ["Si", 0.3974, 0.2967, 0.3858], ["Si", 0.5, 0.0016, 0.3842], ["Si", 0.5975, 0.6968, 0.384], ["Si", 0.6992, 0.4017, 0.3859], ["Si", 0.8015, 0.0999, 0.3848], ["Si", 0.9009, 0.7978, 0.3875], ["Si", 0.9969, 0.5028, 0.3871], ["C", 0.15, 0.05, 0.3474], ["C", 0.45, 0.15, 0.3474], ["C", 0.35, 0.45, 0.3474], ["C", 0.65, 0.55, 0.3474], ["C", 0.55, 0.85, 0.3474], ["C", 0.85, 0.95, 0.3474], ["C", 0.75, 0.25, 0.3474], ["C", 0.05, 0.35, 0.3474], ["C", 0.95, 0.65, 0.3474], ["C", 0.25, 0.75, 0.3474], ["Si", 0.0, 0.0, 0.3088], ["Si", 0.3, 0.1, 0.3088], ["Si", 0.2, 0.4, 0.3088], ["Si", 0.5, 0.5, 0.3088], ["Si", 0.4, 0.8, 0.3088], ["Si", 0.7, 0.9, 0.3088], ["Si", 0.6, 0.2, 0.3088], ["Si", 0.9, 0.3, 0.3088], ["Si", 0.8, 0.6, 0.3088], ["Si", 0.1, 0.7, 0.3088], ["C", 0.25, 0.25, 0.2702], ["C", 0.35, 0.95, 0.2702], ["C", 0.45, 0.65, 0.2702], ["C", 0.55, 0.35, 0.2702], ["C", 0.65, 0.05, 0.2702], ["C", 0.75, 0.75, 0.2702], ["C", 0.85, 0.45, 0.2702], ["C", 0.95, 0.15, 0.2702], ["C", 0.05, 0.85, 0.2702], ["C", 0.15, 0.55, 0.2702], ["Si", 0.1, 0.2, 0.2316], ["Si", 0.2, 0.9, 0.2316], ["Si", 0.3, 0.6, 0.2316], ["Si", 0.4, 0.3, 0.2316], ["Si", 0.5, 1.0, 0.2316], ["Si", 0.6, 0.7, 0.2316], ["Si", 0.7, 0.4, 0.2316], ["Si", 0.8, 0.1, 0.2316], ["Si", 0.9, 0.8, 0.2316], ["Si", 1.0, 0.5, 0.2316], ["C", 0.15, 0.05, 0.193], ["C", 0.45, 0.15, 0.193], ["C", 0.35, 0.45, 0.193], ["C", 0.65, 0.55, 0.193], ["C", 0.55, 0.85, 0.193], ["C", 0.85, 0.95, 0.193], ["C", 0.75, 0.25, 0.193], ["C", 0.05, 0.35, 0.193], ["C", 0.95, 0.65, 0.193], ["C", 0.25, 0.75, 0.193], ["Si", 0.0, 0.0, 0.1544], ["Si", 0.3, 0.1, 0.1544], ["Si", 0.2, 0.4, 0.1544], ["Si", 0.5, 0.5, 0.1544], ["Si", 0.4, 0.8, 0.1544], ["Si", 0.7, 0.9, 0.1544], ["Si", 0.6, 0.2, 0.1544], ["Si", 0.9, 0.3, 0.1544], ["Si", 0.8, 0.6, 0.1544], ["Si", 0.1, 0.7, 0.1544], ["C", 0.25, 0.25, 0.1158], ["C", 0.35, 0.95, 0.1158], ["C", 0.45, 0.65, 0.1158], ["C", 0.55, 0.35, 0.1158], ["C", 0.65, 0.05, 0.1158], ["C", 0.75, 0.75, 0.1158], ["C", 0.85, 0.45, 0.1158], ["C", 0.95, 0.15, 0.1158], ["C", 0.05, 0.85, 0.1158], ["C", 0.15, 0.55, 0.1158], ["Si", 0.1005, 0.2028, 0.0764], ["Si", 0.1997, 0.9012, 0.0785], ["Si", 0.2972, 0.5974, 0.0768], ["Si", 0.3975, 0.3026, 0.0754], ["Si", 0.5045, 0.0009, 0.076], ["Si", 0.5995, 0.7008, 0.0786], ["Si", 0.7011, 0.3978, 0.077], ["Si", 0.7972, 0.102, 0.0744], ["Si", 0.8966, 0.8012, 0.0781], ["Si", 0.0031, 0.4957, 0.0771], ["C", 0.1496, 0.0483, 0.0393], ["C", 0.4562, 0.1519, 0.0357], ["C", 0.3423, 0.4512, 0.0352], ["C", 0.6457, 0.5509, 0.0409], ["C", 0.5516, 0.8463, 0.0377], ["C", 0.8419, 0.9456, 0.0365], ["C", 0.7542, 0.2557, 0.0342], ["C", 0.0565, 0.3507, 0.0373], ["C", 0.9473, 0.6496, 0.0422], ["C", 0.2483, 0.7515, 0.0402], ["Si", 0.9962, 0.9983, 0.0018], ["Si", 0.3029, 0.0879, 0.002], ["Si", 0.19, 0.4009, 0.9853], ["Si", 0.492, 0.5157, 0.003], ["Si", 0.397, 0.8002, 0.0023], ["Si", 0.7016, 0.8696, 0.9953], ["Si", 0.5988, 0.2302, 0.9967], ["Si", 0.9255, 0.3014, 0.9922], ["Si", 0.7998, 0.5907, 0.0057], ["Si", 0.0916, 0.7133, 0.0055], ["Zr", 0.6389, 0.3471, 0.8931], ["O", 0.0186, 0.9561, 0.8403], ["O", 0.4503, 0.6299, 0.681], ["O", 0.0928, 0.4583, 0.8474], ["O", 0.4388, 0.7868, 0.8818], ["Zr", 0.6698, 0.156, 0.6843], ["Ti", 0.5651, 0.0197, 0.8951], ["O", 0.4512, 0.1091, 0.6851], ["O", 0.9445, 0.1348, 0.9734], ["O", 0.6223, 0.185, 0.7599], ["O", 0.1738, 0.677, 0.8898], ["O", 0.4776, 0.1569, 0.4902], ["O", 0.7539, 0.25, 0.4894], ["Zr", 0.9689, 0.6118, 0.7192], ["O", 0.6036, 0.5566, 0.8892], ["O", 0.8626, 0.1543, 0.7057], ["O", 0.7509, 0.0427, 0.6247], ["O", 0.298, 0.9566, 0.629], ["Ti", 0.3435, 0.266, 0.6893], ["O", 0.9946, 0.0691, 0.522], ["Ti", 0.737, 0.0906, 0.8019], ["O", 0.7036, 0.5585, 0.6114], ["O", 0.0947, 0.0502, 0.735], ["O", 0.7971, 0.6576, 0.5205], ["O", 0.283, 0.4381, 0.9315], ["Ti", 0.8998, 0.0938, 0.581], ["O", 0.7987, 0.927, 0.7769], ["O", 0.6321, 0.1775, 0.9432], ["O", 0.5547, 0.8375, 0.4863], ["O", 0.4253, 0.3573, 0.862], ["Zr", 0.0745, 0.7697, 0.8351], ["O", 0.1687, 0.2209, 0.6729], ["O", 0.3383, 0.4475, 0.4883], ["O", 0.2589, 0.0365, 0.515], ["O", 0.1569, 0.5339, 0.7025], ["O", 0.0378, 0.636, 0.5051], ["O", 0.8774, 0.5114, 0.7814], ["O", 0.6455, 0.9276, 0.9453], ["Ti", 0.6787, 0.8074, 0.7513], ["Ti", 0.7322, 0.5704, 0.8365], ["O", 0.8743, 0.2773, 0.5892], ["Ti", 0.2719, 0.9045, 0.565], ["O", 0.1188, 0.7985, 0.575], ["Ti", 0.2912, 0.2537, 0.8994], ["Zr", 0.3745, 0.59, 0.8837], ["O", 0.8424, 0.4059, 0.8747], ["O", 0.8988, 0.6672, 0.8641], ["O", 0.8939, 0.1857, 0.8099], ["O", 0.7624, 0.7236, 0.9739], ["O", 0.575, 0.9559, 0.8299], ["Ti", 0.5222, 0.5015, 0.6378], ["Ti", 0.9576, 0.3707, 0.8154], ["O", 0.8412, 0.4595, 0.9711], ["Zr", 0.1195, 0.9463, 0.6746], ["O", 0.4425, 0.6564, 0.9718], ["Ti", 0.4766, 0.2996, 0.7912], ["Ti", 0.9672, 0.6926, 0.5638], ["Zr", 0.013, 0.5287, 0.907], ["O", 0.0852, 0.304, 0.7682], ["Ti", 0.7771, 0.8524, 0.6492], ["O", 0.3485, 0.1725, 0.7922], ["O", 0.6526, 0.9374, 0.6978], ["O", 0.6653, 0.1598, 0.8604], ["O", 0.0459, 0.8525, 0.9749], ["O", 0.3578, 0.632, 0.8113], ["O", 0.659, 0.3448, 0.6561], ["O", 0.6091, 0.5443, 0.4902], ["O", 0.2695, 0.7561, 0.488], ["O", 0.4012, 0.0984, 0.8986], ["Zr", 0.1438, 0.0854, 0.805], ["O", 0.121, 0.5776, 0.9739], ["O", 0.6422, 0.697, 0.8042], ["O", 0.8167, 0.9358, 0.4886], ["O", 0.2601, 0.2203, 0.9694], ["O", 0.0477, 0.3493, 0.4885], ["O", 0.5479, 0.3855, 0.9704], ["O", 0.4294, 0.8233, 0.5601], ["O", 0.923, 0.4158, 0.6862], ["Zr", 0.6095, 0.703, 0.5633], ["O", 0.2583, 0.8093, 0.7012], ["O", 0.469, 0.5648, 0.5813], ["O", 0.1529, 0.2049, 0.8647], ["O", 0.261, 0.9027, 0.8131], ["O", 0.8254, 0.8159, 0.5869], ["O", 0.763, 0.6978, 0.7079], ["O", 0.4015, 0.3954, 0.7401], ["O", 0.3922, 0.3617, 0.6403], ["O", 0.9655, 0.8054, 0.6744], ["Ti", 0.8364, 0.4255, 0.6264], ["O", 0.0906, 0.7006, 0.7679], ["O", 0.6394, 0.4058, 0.8173], ["Zr", 0.3046, 0.6233, 0.7359], ["Zr", 0.4487, 0.8714, 0.6751], ["O", 0.5967, 0.7991, 0.6285], ["O", 0.9673, 0.5504, 0.6031], ["O", 0.0485, 0.3498, 0.9481], ["Ti", 0.0192, 0.2508, 0.711], ["Ti", 0.4316, 0.8282, 0.8186], ["O", 0.3487, 0.9423, 0.9751], ["O", 0.4775, 0.8193, 0.7484], ["O", 0.0288, 0.0452, 0.6189]]}, "structure_after_r2scan": {"lattice_angstrom": [[8.708, 4.354, 0.0], [-4.354, 8.708, 0.0], [0.0, 0.0, 28.201]], "sites_fractional": [["Si", 0.9692, 0.0011, 0.4688], ["Si", 0.3332, 0.0978, 0.4694], ["Si", 0.195, 0.3981, 0.4616], ["Si", 0.4798, 0.4932, 0.4589], ["Si", 0.4075, 0.8001, 0.4576], ["Si", 0.6899, 0.8967, 0.4566], ["Si", 0.6139, 0.2047, 0.4599], ["Si", 0.9023, 0.3022, 0.4626], ["Si", 0.7678, 0.6014, 0.4694], ["Si", 0.125, 0.7042, 0.4608], ["C", 0.2522, 0.2414, 0.4285], ["C", 0.3566, 0.9543, 0.4243], ["C", 0.4481, 0.6473, 0.4215], ["C", 0.5498, 0.35, 0.4232], ["C", 0.6506, 0.0519, 0.4219], ["C", 0.7461, 0.7438, 0.4241], ["C", 0.8455, 0.4579, 0.429], ["C", 0.9479, 0.1491, 0.4257], ["C", 0.0503, 0.8561, 0.4288], ["C", 0.1526, 0.5498, 0.4228], ["Si", 0.1013, 0.1961, 0.3879], ["Si", 0.2004, 0.9048, 0.3875], ["Si", 0.2987, 0.5991, 0.384], ["Si", 0.3984, 0.2966, 0.3863], ["Si", 0.5008, 0.0023, 0.3845], ["Si", 0.5992, 0.6972, 0.3845], ["Si", 0.7001, 0.403, 0.3863], ["Si", 0.8019, 0.1002, 0.3851], ["Si", 0.901, 0.7986, 0.3874], ["Si", 0.9977, 0.5031, 0.3872], ["C", 0.15, 0.05, 0.3474], ["C", 0.45, 0.15, 0.3474], ["C", 0.35, 0.45, 0.3474], ["C", 0.65, 0.55, 0.3474], ["C", 0.55, 0.85, 0.3474], ["C", 0.85, 0.95, 0.3474], ["C", 0.75, 0.25, 0.3474], ["C", 0.05, 0.35, 0.3474], ["C", 0.95, 0.65, 0.3474], ["C", 0.25, 0.75, 0.3474], ["Si", 0.0, 0.0, 0.3088], ["Si", 0.3, 0.1, 0.3088], ["Si", 0.2, 0.4, 0.3088], ["Si", 0.5, 0.5, 0.3088], ["Si", 0.4, 0.8, 0.3088], ["Si", 0.7, 0.9, 0.3088], ["Si", 0.6, 0.2, 0.3088], ["Si", 0.9, 0.3, 0.3088], ["Si", 0.8, 0.6, 0.3088], ["Si", 0.1, 0.7, 0.3088], ["C", 0.25, 0.25, 0.2702], ["C", 0.35, 0.95, 0.2702], ["C", 0.45, 0.65, 0.2702], ["C", 0.55, 0.35, 0.2702], ["C", 0.65, 0.05, 0.2702], ["C", 0.75, 0.75, 0.2702], ["C", 0.85, 0.45, 0.2702], ["C", 0.95, 0.15, 0.2702], ["C", 0.05, 0.85, 0.2702], ["C", 0.15, 0.55, 0.2702], ["Si", 0.1, 0.2, 0.2316], ["Si", 0.2, 0.9, 0.2316], ["Si", 0.3, 0.6, 0.2316], ["Si", 0.4, 0.3, 0.2316], ["Si", 0.5, 1.0, 0.2316], ["Si", 0.6, 0.7, 0.2316], ["Si", 0.7, 0.4, 0.2316], ["Si", 0.8, 0.1, 0.2316], ["Si", 0.9, 0.8, 0.2316], ["Si", 1.0, 0.5, 0.2316], ["C", 0.15, 0.05, 0.193], ["C", 0.45, 0.15, 0.193], ["C", 0.35, 0.45, 0.193], ["C", 0.65, 0.55, 0.193], ["C", 0.55, 0.85, 0.193], ["C", 0.85, 0.95, 0.193], ["C", 0.75, 0.25, 0.193], ["C", 0.05, 0.35, 0.193], ["C", 0.95, 0.65, 0.193], ["C", 0.25, 0.75, 0.193], ["Si", 0.0, 0.0, 0.1544], ["Si", 0.3, 0.1, 0.1544], ["Si", 0.2, 0.4, 0.1544], ["Si", 0.5, 0.5, 0.1544], ["Si", 0.4, 0.8, 0.1544], ["Si", 0.7, 0.9, 0.1544], ["Si", 0.6, 0.2, 0.1544], ["Si", 0.9, 0.3, 0.1544], ["Si", 0.8, 0.6, 0.1544], ["Si", 0.1, 0.7, 0.1544], ["C", 0.25, 0.25, 0.1158], ["C", 0.35, 0.95, 0.1158], ["C", 0.45, 0.65, 0.1158], ["C", 0.55, 0.35, 0.1158], ["C", 0.65, 0.05, 0.1158], ["C", 0.75, 0.75, 0.1158], ["C", 0.85, 0.45, 0.1158], ["C", 0.95, 0.15, 0.1158], ["C", 0.05, 0.85, 0.1158], ["C", 0.15, 0.55, 0.1158], ["Si", 0.1007, 0.2027, 0.0766], ["Si", 0.2001, 0.9014, 0.0785], ["Si", 0.2973, 0.5976, 0.077], ["Si", 0.3984, 0.3022, 0.0756], ["Si", 0.5047, 0.0005, 0.0761], ["Si", 0.6, 0.7002, 0.0787], ["Si", 0.7013, 0.398, 0.0775], ["Si", 0.798, 0.1017, 0.0751], ["Si", 0.8971, 0.7997, 0.0781], ["Si", 0.0032, 0.4961, 0.0772], ["C", 0.1508, 0.0491, 0.0395], ["C", 0.4583, 0.1516, 0.0356], ["C", 0.3432, 0.451, 0.0357], ["C", 0.6468, 0.5504, 0.0411], ["C", 0.552, 0.8457, 0.0382], ["C", 0.8441, 0.9458, 0.0374], ["C", 0.7559, 0.2557, 0.0357], ["C", 0.0577, 0.3514, 0.0379], ["C", 0.9476, 0.648, 0.0417], ["C", 0.2491, 0.7516, 0.0405], ["Si", 0.9975, 0.9985, 0.0025], ["Si", 0.3045, 0.0879, 0.0024], ["Si", 0.193, 0.4004, 0.9872], ["Si", 0.4933, 0.5148, 0.0042], ["Si", 0.3978, 0.8001, 0.0028], ["Si", 0.7045, 0.87, 0.9976], ["Si", 0.6032, 0.2311, 0.998], ["Si", 0.9263, 0.3013, 0.9933], ["Si", 0.7998, 0.5892, 0.005], ["Si", 0.0925, 0.714, 0.0059], ["Zr", 0.676, 0.3603, 0.8985], ["O", 0.053, 0.9571, 0.8428], ["O", 0.483, 0.6249, 0.6839], ["O", 0.1243, 0.4608, 0.8443], ["O", 0.4676, 0.7833, 0.8832], ["Zr", 0.7141, 0.154, 0.6894], ["Ti", 0.5894, 0.0344, 0.898], ["O", 0.4914, 0.0996, 0.6908], ["O", 0.9464, 0.1356, 0.9743], ["O", 0.662, 0.1926, 0.7633], ["O", 0.2059, 0.6796, 0.8909], ["O", 0.4806, 0.1595, 0.4905], ["O", 0.7555, 0.2516, 0.4892], ["Zr", 0.9926, 0.62, 0.7202], ["O", 0.6388, 0.5658, 0.8929], ["O", 0.9138, 0.1892, 0.7065], ["O", 0.797, 0.0441, 0.6322], ["O", 0.3335, 0.9511, 0.6319], ["Ti", 0.3792, 0.2394, 0.7077], ["O", 0.0128, 0.0588, 0.5206], ["Ti", 0.7638, 0.0926, 0.8071], ["O", 0.7163, 0.5532, 0.613], ["O", 0.1234, 0.002, 0.7428], ["O", 0.7933, 0.6619, 0.5236], ["O", 0.2824, 0.4405, 0.9307], ["Ti", 0.9381, 0.0775, 0.5824], ["O", 0.8242, 0.9348, 0.7776], ["O", 0.6546, 0.186, 0.9449], ["O", 0.553, 0.8418, 0.4865], ["O", 0.4543, 0.3642, 0.8658], ["Zr", 0.1124, 0.7736, 0.8353], ["O", 0.2061, 0.1917, 0.6853], ["O", 0.3398, 0.4488, 0.4882], ["O", 0.2754, 0.0299, 0.5178], ["O", 0.1784, 0.4973, 0.7132], ["O", 0.0291, 0.647, 0.5015], ["O", 0.9097, 0.5091, 0.7801], ["O", 0.6527, 0.9363, 0.9485], ["Ti", 0.708, 0.8092, 0.7529], ["Ti", 0.7636, 0.5817, 0.8406], ["O", 0.9005, 0.2653, 0.5906], ["Ti", 0.2869, 0.9018, 0.5686], ["O", 0.1434, 0.7876, 0.5764], ["Ti", 0.3162, 0.258, 0.9016], ["Zr", 0.399, 0.5925, 0.8856], ["O", 0.8743, 0.4131, 0.8751], ["O", 0.935, 0.6708, 0.8644], ["O", 0.9186, 0.1855, 0.8171], ["O", 0.7609, 0.7244, 0.9748], ["O", 0.6057, 0.9632, 0.8345], ["Ti", 0.5423, 0.4822, 0.6441], ["Ti", 0.9861, 0.3699, 0.8149], ["O", 0.8345, 0.453, 0.9709], ["Zr", 0.1512, 0.9453, 0.678], ["O", 0.4442, 0.6548, 0.9722], ["Ti", 0.5183, 0.3086, 0.7975], ["Ti", 0.9807, 0.7011, 0.5617], ["Zr", 0.0493, 0.5245, 0.9055], ["O", 0.1093, 0.2862, 0.7702], ["Ti", 0.8052, 0.8538, 0.6472], ["O", 0.3783, 0.18, 0.7819], ["O", 0.686, 0.9316, 0.6978], ["O", 0.6752, 0.1807, 0.8607], ["O", 0.0467, 0.8532, 0.9756], ["O", 0.3846, 0.6355, 0.8129], ["O", 0.6884, 0.3338, 0.6572], ["O", 0.6096, 0.5445, 0.4918], ["O", 0.2698, 0.754, 0.4865], ["O", 0.4213, 0.099, 0.9015], ["Zr", 0.1737, 0.0836, 0.8045], ["O", 0.1286, 0.5795, 0.9745], ["O", 0.672, 0.7096, 0.8089], ["O", 0.8203, 0.9393, 0.4881], ["O", 0.2645, 0.2223, 0.9698], ["O", 0.0492, 0.3513, 0.4885], ["O", 0.5459, 0.3842, 0.9709], ["O", 0.4316, 0.7963, 0.5622], ["O", 0.9478, 0.443, 0.6801], ["Zr", 0.6019, 0.6745, 0.564], ["O", 0.2872, 0.7918, 0.6997], ["O", 0.4763, 0.5307, 0.5869], ["O", 0.1861, 0.2095, 0.8646], ["O", 0.2982, 0.9062, 0.8169], ["O", 0.8756, 0.8516, 0.5858], ["O", 0.7899, 0.6905, 0.7131], ["O", 0.4484, 0.4104, 0.7503], ["O", 0.4161, 0.3508, 0.659], ["O", 0.9897, 0.8059, 0.6748], ["Ti", 0.8561, 0.4219, 0.6224], ["O", 0.1244, 0.6994, 0.7681], ["O", 0.6701, 0.4205, 0.8205], ["Zr", 0.3305, 0.6117, 0.739], ["Zr", 0.4797, 0.8595, 0.6754], ["O", 0.6274, 0.8, 0.6249], ["O", 0.9771, 0.55, 0.5959], ["O", 0.0513, 0.3524, 0.9496], ["Ti", 0.0628, 0.2974, 0.7078], ["Ti", 0.4669, 0.8289, 0.8206], ["O", 0.3488, 0.9419, 0.9757], ["O", 0.5084, 0.822, 0.7503], ["O", 0.0798, 0.044, 0.6167]]}, "definitions": "The barrier for holes is the channel's valence edge less the insulator's, and that for electrons is the insulator's conduction edge less the channel's. By our own rule, the glass's valence edge passes over one filled level for every 20 anions, which in oxides usually puts it 0.2 to 0.7 eV under the highest, and with nitrogen can put it further. Its conduction edge passes over up to as many empty levels that are spread over fewer than ten atoms.", "run_times": ["r²SCAN and HSE06 on the channel's crystal in our DFT code (8 atoms): 9 s on 16 vCPUs (AMD EPYC).", "melt, quench and vibrations of the glass with PET-MAD, 6 runs (105 atoms): 2,243 to 2,755 s each on 4 vCPUs (AMD EPYC).", "r²SCAN relaxation of the glass in our DFT code, 6 runs (105 atoms): 144 to 437 s each on 16 vCPUs (AMD EPYC, Intel Xeon).", "levels of the glass in our DFT code, once with HSE06 and twice with dielectric-dependent PBE0, 6 runs (105 atoms): 324 to 544 s each on 16 vCPUs (AMD EPYC, Intel Xeon).", "melt and quench of the insulator on the channel with PET-MAD, 10 runs (231 atoms): 785 to 1,268 s each on 16 vCPUs (AMD EPYC, Intel Xeon).", "r²SCAN relaxation of the stack in our DFT code, 10 runs (231 atoms): 111 to 194 s each on 16 vCPUs (AMD EPYC, Intel Xeon)."]}